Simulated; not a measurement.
{"formula": "Na3LaSc2Se6", "space_group": "C2/m", "property": "relaxed structure and formation energy", "method": {"name": "r²SCAN+rVV10", "program": "dft"}, "notes": ["A learned potential took the relaxation's first steps, and DFT finished it. No distortion of lower symmetry was looked for, except any that an order of spins or orbitals brings, so the crystal may be unstable against one.", "The hull is built from a list of measured and predicted phases of these elements, in the same method. Most of those were relaxed by a learned potential and then loosely by DFT, which in a few left the potential's cell as it was.", "In our tests the cohesive energies of 22 transition metals missed by 0.4 eV per atom on average, and a compound carries its elements' errors in proportion.", "A label such as Na1 counts that element's sites, in the structure's order.", "The formation energy is relative to bcc Na, double hcp La, hcp Sc (ferromagnetic in r²SCAN+rVV10, unlike the real metal; the moments lower that metal by about 40 meV per Sc atom) and trigonal Se.", "Our list of phases has no other structure of this formula, so none was compared.", "The gap in r²SCAN+rVV10 is typically 20 to 30% too narrow, by our tests."], "structure": {"cell": {"a": 7.034, "b": 12.199, "c": 7.246, "beta": 109.11}, "sites": [["Na", "2a", 0, 0, 0], ["Na", "4g", 0, 0.3382, 0], ["La", "2d", 0, 0.5, 0.5], ["Sc", "4h", 0, 0.1677, 0.5], ["Se", "4i", 0.2188, 0, 0.7277], ["Se", "8j", 0.2448, 0.1788, 0.2729]], "relaxed_in": "r²SCAN+rVV10", "before_relaxation": {"source": "a calculated one from the Alexandria database", "space_group": "C2/m", "cell": {"a": 7.084, "b": 12.289, "c": 7.374, "beta": 108.89}, "sites": [["Na", "2a", 0, 0, 0], ["Na", "4g", 0, 0.3374, 0], ["La", "2d", 0, 0.5, 0.5], ["Sc", "4h", 0, 0.1676, 0.5], ["Se", "4i", 0.218, 0, 0.7244], ["Se", "8j", 0.2463, 0.1785, 0.2765]]}}, "values": {"formation_energy_eV_per_atom": -1.878, "energy_above_hull_meV_per_atom": 24, "cohesive_energy_eV_per_atom": 4.57, "band_gap_eV": 1.93, "gap_is_direct": false, "least_direct_gap_eV": 2.32, "density_g_per_cm3": 4.36, "volume_Å3_per_atom": 24.48, "magnetic_order": "none", "dimensions_of_bonding": 3, "is_polar": false, "nearest_neighbours_Å": {"Sc–Se": 2.74, "Na–Se": 2.87, "La–Se": 2.96}, "neighbours": {"Na1": "6 Se (2 at 2.87 and 4 at 3.07 Å) [NaSe₆ octahedron, angles 83 to 97°]", "Na2": "6 Se (2 at 2.90, 2 at 3.02 and 2 at 3.08 Å) [NaSe₆ octahedron, angles 82 to 99°]", "La": "6 Se at 2.96 Å [LaSe₆ octahedron, angles 85 to 95°]", "Sc": "6 Se (2 at 2.74, 2 at 2.75 and 2 at 2.76 Å) [ScSe₆ octahedron, angles 84 to 94°]", "Se1": "2 Sc at 2.76 Å, 3 Na (1 at 2.87 and 2 at 3.02 Å) and 1 La at 2.96 Å", "Se2": "2 Sc at 2.74 and 2.75 Å, 3 Na (1 at 2.90, 1 at 3.07 and 1 at 3.08 Å) and 1 La at 2.96 Å"}, "shortest_distances_of_other_pairs_Å": {"Na–Na": 3.95}, "lowest_mixture_of_other_formulas": [{"formula": "NaScSe2", "space_group": "R-3m", "share_of_atoms": 0.667, "formation_energy_eV_per_atom": -1.847, "structure_is_by_analogy": true}, {"formula": "NaLaSe2", "space_group": "R-3m", "share_of_atoms": 0.333, "formation_energy_eV_per_atom": -2.013, "structure_is_from": "the Materials Project"}], "energy_above_that_mixture_meV_per_atom": 24}, "notes_on_the_results": {"notes": ["Through its 6 Se, each Na shares edges with 6 Na, 2 La and 4 Sc, and corners with 2 La and 4 Sc. Through its 6 Se, La shares edges with 6 Na and 6 Sc, and corners with 6 Na. Through its 6 Se, Sc shares edges with 6 Na, 3 La and 3 Sc, and corners with 6 Na.", "No moments survive from a start with parallel spins.", "The band gap is indirect, from Γ to the zone-boundary point k = (0, 1, 0). The least direct gap lies at a point near k = (0, 0.77, 0). Here k is in the reciprocal axes of the conventional cell."], "on_the_method": {"known_error": "On compounds with a large volume per atom in our tests, it missed measured formation enthalpies by 0.06 eV per atom and volumes by 1.7% on average. Its competing phases and elements may have used any of our builds. Put on one zero, their energies agreed within 0.13 meV per atom in nine of ten, but about one magnetic run in fifty ended in another state."}}, "run_times": {"relaxation_and_ground_state": ["The learned potential PET-MAD, first guess at the structure, which DFT may not use (12 atoms): 10 s on 4 vCPUs (AMD EPYC).", "r²SCAN+rVV10 single point (12 atoms, 36 k-points, spin-polarised): 20 s on 4 vCPUs (Intel Xeon).", "r²SCAN+rVV10 single point (12 atoms, 135 k-points): 9 s on 16 vCPUs (AMD EPYC).", "r²SCAN+rVV10 relaxation (12 atoms, 36 k-points, 5 steps): 10 s on 16 vCPUs (Intel Xeon).", "r²SCAN+rVV10 single point with band energies (12 atoms, 36 k-points, bands at 79 k-points): 6 s on 16 vCPUs (AMD EPYC).", "r²SCAN+rVV10 single point with band energies, 4 runs (12 atoms, 36 k-points): from 14 s (bands at 8 k-points) to 19 s (bands at 15 k-points) on 4 vCPUs (Intel Xeon), summing to 66 s.", "Together these used 13 vCPU-minutes."]}}